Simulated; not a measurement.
{"formula": "Na4HfO4", "space_group": "P-1", "property": "electric field gradients and quadrupole couplings", "method": {"name": "r²SCAN", "program": "dft", "known_error": "In our tests on 74 crystals, 83 quadrupole couplings of various elements lay typically 10% from the measured ones, and within 25% four times in five, though small ones can be far off."}, "notes": ["The gradients are for atoms at rest. Vzz is the tensor's principal value of largest size. A coupling is the size of eQVzz/h, for the isotope's tabulated quadrupole moment Q (Stone, IAEA, INDC(NDS)-0833, 2021). A site's number counts its element's sites in the structure's order.", "Spin–orbit coupling is left out, which can move the gradients at and beside Hf. In our tests it moved some heavy elements' by next to nothing, and Bi's in Bi₂Se₃ by over half.", "The remaining notes are on the crystal's structure and ground state.", "The gap in r²SCAN is typically 20 to 30% too narrow, by our tests."], "caution": "Some of these results are doubtful; see the notes after them.", "structure": {"cell": {"a": 5.892, "b": 5.909, "c": 8.804, "alpha": 82.49, "beta": 71.39, "gamma": 68.22}, "sites": [["Na", "2i", 0.0198, 0.2645, 0.439], ["Na", "2i", 0.1112, 0.7176, 0.1947], ["Na", "2i", 0.2589, 0.2385, 0.008], ["Na", "2i", 0.4349, 0.2459, 0.5974], ["Hf", "2i", 0.3397, 0.7202, 0.7649], ["O", "2i", 0.1287, 0.5178, 0.8052], ["O", "2i", 0.2042, 0.984, 0.622], ["O", "2i", 0.3235, 0.4744, 0.3703], ["O", "2i", 0.3478, 0.8375, 0.9592]], "relaxed_in": "r²SCAN", "starting_structure": "a calculated one from the Open Quantum Materials Database"}, "values": {"sites": {"Na1": {"Vzz_1e21_V_per_m2": 0.78, "asymmetry": 0.15, "Vzz_axis": "at 13° to its shortest bond (to O)", "isotope": "23Na", "quadrupole_coupling_size_MHz": 1.97, "highest_NQR_line_MHz": 0.99}, "Na2": {"Vzz_1e21_V_per_m2": -1.11, "asymmetry": 0.14, "Vzz_axis": "towards a neighbouring O", "isotope": "23Na", "quadrupole_coupling_size_MHz": 2.8, "highest_NQR_line_MHz": 1.4}, "Na3": {"Vzz_1e21_V_per_m2": -1.5, "asymmetry": 0.59, "Vzz_axis": "at 45° to its shortest bond (to O)", "isotope": "23Na", "quadrupole_coupling_size_MHz": 3.77, "highest_NQR_line_MHz": 1.99}, "Na4": {"Vzz_1e21_V_per_m2": 1.35, "asymmetry": 0.43, "Vzz_axis": "at 86° to its shortest bond (to O)", "isotope": "23Na", "quadrupole_coupling_size_MHz": 3.4, "highest_NQR_line_MHz": 1.75}, "Hf": {"Vzz_1e21_V_per_m2": -16.5, "asymmetry": 0.28, "isotope": "177Hf", "quadrupole_coupling_size_MHz": 1342, "highest_NQR_line_MHz": 285}, "O1": {"Vzz_1e21_V_per_m2": -1.44, "asymmetry": 0.96, "isotope": "17O", "quadrupole_coupling_size_MHz": 0.894, "highest_NQR_line_MHz": 0.238}, "O2": {"Vzz_1e21_V_per_m2": -1.52, "asymmetry": 0.1, "isotope": "17O", "quadrupole_coupling_size_MHz": 0.944, "highest_NQR_line_MHz": 0.283}, "O3": {"Vzz_1e21_V_per_m2": -1.55, "asymmetry": 0.84, "isotope": "17O", "quadrupole_coupling_size_MHz": 0.962, "highest_NQR_line_MHz": 0.261}, "O4": {"Vzz_1e21_V_per_m2": -2.11, "asymmetry": 0.16, "isotope": "17O", "quadrupole_coupling_size_MHz": 1.3, "highest_NQR_line_MHz": 0.389}}}, "ground_state": {"method": "r²SCAN", "program": "dft", "energy_above_hull_meV_per_atom": 45, "magnetic_order": "none"}, "notes_on_the_results": {"notes": ["Where the asymmetry is near 1, Vzz's sign and axis say little."]}, "run_times": {"this_property": ["r²SCAN single point with electric field gradients (18 atoms, 168 k-points): 23 s on 16 vCPUs (Intel Xeon)."]}}